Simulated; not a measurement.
{"step": "H in the O vacancy + H on a nearby anion → the vacancy + H₂, in a cell of charge +2", "site": "a vacancy of O", "place": "2.9 Å into the β-Ga₂O₃ from interface 1, β-Ga₂O₃(-201) under amorphous SiO₂", "stack": "amorphous SiO₂ on β-Ga₂O₃(-201)", "series": ["the reactions of one O vacancy (at O102, a vacancy of O) in a stack of amorphous SiO₂ on β-Ga₂O₃(-201), by the reagent", "the step H in the O vacancy + H on a nearby anion → the vacancy + H₂, in a cell of charge +2, at the O vacancy of β-Ga₂O₃ in a stack of amorphous SiO₂ on β-Ga₂O₃(-201), by its depth at interface 1, β-Ga₂O₃(-201) under amorphous SiO₂"], "model": "The clean cell has 249 atoms and is 10.6 × 10.6 Å in the plane. It repeats 14 Å of β-Ga₂O₃ and 13 Å of amorphous SiO₂, with no vacuum. The periodic stack has 14 Å of β-Ga₂O₃(-201), at its own lattice, and 13 Å of amorphous SiO₂, with two abrupt interfaces and no hydrogen. The glass was melted and quenched between the crystal's faces, with springs to keep the crystal whole, on the learned potential NEP89, and then annealed on the learned potential PET-MAD, while a restraint kept the layers from polarising along the normal. This one was chosen from 8 that r²SCAN relaxed, by their energies, gaps, built-in fields and odd coordinations. r²SCAN aged it by keeping whichever of 210 local disturbances lowered it, and relaxed its atoms and its period. In r²SCAN its highest filled orbital is a tail state, mostly on one O atom. It is one model of many possible local structures. In HSE06 the clean stack has filled states on O up to 0.4 eV over the crystal's valence edge, which can take a hole from a defect.", "method": "Plane-wave PAW DFT in our DFT code, with waves that fade out about a cutoff of 510 eV and end at 561, the one k-point (¼, ¼, ¼) and 0.01 eV of Gaussian smearing. A model of springs sketched routes for this step, with its possible partners and the sides from which they meet. A learned potential followed those, and proposed 3 routes. The meta-GGA r²SCAN took a single point at each one's top, and relaxed the ends of the lowest 2, with all atoms free in a fixed lattice. It ran a climbing-image nudged elastic band of five inner images on 2 of them, and the one with about the lowest top is given, with a preference for the named bonds and for low ends. The screened hybrid HSE06 then relaxed that route's ends and band again. The values in the double range-separated hybrid HISS are single points on HSE06's structures. A charge's periodic images are removed by this study's own solution of Komsa and Pasquarello's model for layered dielectrics. A band edge is the bulk's in the same functional, lined up by the potential in its layer. Every functional's start, top and end were solved with a search for lower electronic states. This is one step at one site of one model, and another mechanism can be lower. The energies have no vibrations, tunnelling or temperature.", "known_errors": "Against 10 measured activation energies of H₂'s reaction with dangling bonds and of the H's loss, with zero-point terms, HSE06 was 0.35 eV off on average (16% of their size). That missed our marks, but beat predicting no change between like cases. The others' mean misses were: HISS 0.36 eV (17%), r²SCAN 0.39 eV (18%). At the Si and Ge of a channel, its barriers counted from H₂ in the gas were on average 0.33 eV too low (21%), and its energies to free an H atom 0.48 eV too high (18%). Some of the measured barriers count from H₂ dissolved in the oxide, which could move that first error by 0.1 eV (6%) either way. Those are all in Si, SiGe, SiC or SiO₂, and no other material's, passivant's or step's energy was checked. In 162 cases drawn at random, a wider search from another seed found a top over 0.1 eV lower in r²SCAN for 11, by up to 1.05 eV (65% of its barrier). In 124 cases, VASP's r²SCAN barrier on the same structures differed by 0.01 eV on average (0.9%).", "notes": ["The two paths differ in whether Ga47–H250 changes, so some of the functionals' spread may come from that."], "conventions": "The reaction energy is the end's less the start's. Each is this route's own local minimum, with the reactants or the products side by side, and their lowest form can lie well under it. Atoms keep their numbers in the clean stack, but for added ones and the site's own H, which follow those, and z runs across the layers. Each near atom is given in one periodic image, so a bond may cross the cell's edge. An IAO charge is an atom's charge in our DFT code's intrinsic atomic orbitals. This thin cell's gap is wider than the bulk's, so it can hold a carrier on atoms that it would leave in a thick layer.", "bonds_in_HSE06": {"broken": ["Ga46–H250", "O97–H251"], "formed": ["H250–H251"]}, "barrier_eV": {"HSE06": 0.63, "HISS": 0.66, "r²SCAN": 0.54}, "reverse_barrier_eV": {"HSE06": 0.36, "HISS": 0.46, "r²SCAN": 0.34}, "reaction_energy_eV": {"HSE06": 0.27, "HISS": 0.21, "r²SCAN": 0.21}, "agreement_of_the_functionals": {"spread_of_the_barrier": "0.12 eV, or 19% of HSE06's barrier", "all_give_the_reaction_energy_one_sign": true}, "paths": {"HSE06": {"distance_along_it_angstrom": [0.0, 0.41, 0.78, 1.23, 1.77, 2.41, 2.92], "uncorrected_energy_eV": [0.0, 0.02, 0.12, 0.61, 0.4, 0.3, 0.26], "lengths_angstrom": {"Ga41–H250": [3.48, 3.49, 3.32, 3.07, 3.04, 3.09, 3.1], "Ga46–H250": [1.76, 2.01, 2.3, 2.51, 2.4, 2.41, 2.38], "Ga47–H250": [1.96, 1.77, 1.73, 1.92, 2.2, 2.42, 2.5], "Ga56–H250": [2.84, 2.76, 2.69, 2.7, 2.91, 3.35, 3.43], "O97–H251": [0.97, 0.98, 1.0, 1.36, 1.88, 2.25, 2.59], "H250–H251": [1.94, 1.73, 1.42, 0.92, 0.77, 0.75, 0.75]}}, "r²SCAN": {"distance_along_it_angstrom": [0.0, 0.41, 0.84, 1.21, 1.72, 2.31, 2.88], "uncorrected_energy_eV": [0.0, 0.03, 0.18, 0.53, 0.34, 0.24, 0.2], "lengths_angstrom": {"Ga41–H250": [3.51, 3.51, 3.28, 3.09, 3.04, 3.1, 3.11], "Ga46–H250": [1.77, 2.01, 2.34, 2.5, 2.4, 2.38, 2.39], "Ga47–H250": [1.93, 1.76, 1.75, 1.92, 2.2, 2.41, 2.5], "Ga56–H250": [2.86, 2.77, 2.71, 2.71, 2.89, 3.3, 3.44], "O97–H251": [0.97, 0.98, 1.02, 1.36, 1.85, 2.19, 2.57], "H250–H251": [1.97, 1.75, 1.33, 0.92, 0.77, 0.76, 0.75]}}}, "hydrogen's_vibrations_in_r²SCAN": {"moving_atoms_with_all_others_held": ["H250", "H251"], "harmonic_modes_per_cm": {"start": [588, 861, 955, 1012, 1231, 3517], "top": ["389i", 649, 910, 1236, 1361, 1944], "end": [331, 396, 447, 484, 664, 4211]}, "zero_point_energy_to_add_eV": {"barrier": {"H": -0.128, "D": -0.091}, "reverse_barrier": {"H": -0.027, "D": -0.019}, "reaction_energy": {"H": -0.101, "D": -0.072}}}, "rates": {"about": "Estimates as (kT/h) exp(−barrier/kT), with any zero-point term above, and with no entropy or tunnelling. They are for atoms that already lie as at that end, so the supply of a reactant isn't in them. A barrier under 0.15 eV has none, nor has a path with no top between its ends, or an end that is held or that lies over a dip. The isotope ratio is from the harmonic partition functions of the modes above. An error of 0.1 eV is a factor of 18 at 125 °C, and of 6 at 400 °C.", "forward at 125 °C": {"log10_per_second": {"HSE06": 6.6, "HISS": 6.2, "r²SCAN": 7.7}, "spread_in_decades": 1.5, "rate_over_that_with_D_for_every_moving_H": 3.3}, "forward at 400 °C": {"log10_per_second": {"HSE06": 9.4, "HISS": 9.2, "r²SCAN": 10.1}, "spread_in_decades": 0.9, "rate_over_that_with_D_for_every_moving_H": 2.2}, "reverse at 125 °C": {"log10_per_second": {"HSE06": 8.7, "HISS": 7.4, "r²SCAN": 9.0}, "spread_in_decades": 1.6, "rate_over_that_with_D_for_every_moving_H": 2.2}, "reverse at 400 °C": {"log10_per_second": {"HSE06": 10.7, "HISS": 9.9, "r²SCAN": 10.8}, "spread_in_decades": 0.9, "rate_over_that_with_D_for_every_moving_H": 2.0}}, "electrons_in_HSE06": {"gap of β-Ga₂O₃, eV": 4.19, "start": {"iao_charges": {"H250": -0.21, "H251": 0.39, "Ga41": 1.15, "Ga46": 1.02, "Ga56": 1.15, "Ga47": 1.05, "O97": -0.66}, "localised orbitals over the valence edge of β-Ga₂O₃": [{"eV": 5.44, "spin": "both", "filling": 0.0, "largest_shares": {"Ga57": 0.09, "Ga56": 0.07, "O144": 0.05, "Ga46": 0.05}}]}, "top": {"iao_charges": {"H250": -0.16, "H251": 0.23, "Ga41": 1.15, "Ga46": 1.13, "Ga56": 1.16, "Ga47": 1.07, "O97": -0.73}, "localised orbitals over the valence edge of β-Ga₂O₃": [{"eV": 5.42, "spin": "both", "filling": 0.0, "largest_shares": {"Ga57": 0.09, "Ga46": 0.07, "O144": 0.04, "Ga47": 0.04}}]}, "end": {"iao_charges": {"H250": 0.04, "H251": 0.05, "Ga41": 1.14, "Ga46": 1.12, "Ga56": 1.17, "Ga47": 1.12, "O97": -0.78}}}, "ends_in_HSE06": {"start": [{"atom": "H250", "bonds_angstrom": {"Ga46": 1.758}}, {"atom": "H251", "bonds_angstrom": {"O97": 0.968}}, {"atom": "Ga41", "bonds_angstrom": {"O94": 1.795, "O70": 1.821, "O97": 1.934, "O120": 1.992, "O87": 2.178}}, {"atom": "Ga46", "bonds_angstrom": {"H250": 1.758, "O108": 1.961, "O142": 1.972, "O113": 1.981, "O129": 2.12, "O124": 2.206}}, {"atom": "Ga56", "bonds_angstrom": {"O135": 1.807, "O144": 1.823, "O142": 1.828, "O245": 2.025}, "bond_angles_degrees": [95.8, 104.3, 109.2, 111.3, 116.3, 118.2]}, {"atom": "Ga47", "bonds_angstrom": {"O125": 1.851, "O103": 1.982, "O116": 1.988, "O144": 2.035, "O124": 2.128}}, {"atom": "O97", "bonds_angstrom": {"H251": 0.968, "Ga42": 1.927, "Ga41": 1.934, "Ga51": 2.277}, "bond_angles_degrees": [90.9, 102.8, 103.0, 105.3, 115.6, 135.3]}], "end": [{"atom": "H250", "bonds_angstrom": {"H251": 0.754}}, {"atom": "H251", "bonds_angstrom": {"H250": 0.754}}, {"atom": "Ga41", "bonds_angstrom": {"O94": 1.81, "O97": 1.816, "O70": 1.818, "O120": 2.065}, "bond_angles_degrees": [85.9, 89.7, 109.8, 110.9, 116.7, 139.4]}, {"atom": "Ga46", "bonds_angstrom": {"O129": 1.908, "O142": 1.92, "O113": 1.939, "O108": 1.951, "O124": 2.12}}, {"atom": "Ga56", "bonds_angstrom": {"O135": 1.785, "O144": 1.827, "O142": 1.846, "O245": 2.041}, "bond_angles_degrees": [95.8, 102.1, 111.5, 113.3, 116.2, 116.3]}, {"atom": "Ga47", "bonds_angstrom": {"O125": 1.811, "O103": 1.924, "O116": 1.941, "O144": 1.971, "O124": 2.225}}, {"atom": "O97", "bonds_angstrom": {"Ga41": 1.816, "Ga42": 1.827, "Ga51": 1.948}, "bond_angles_degrees": [97.5, 123.1, 130.2]}]}, "near_atoms_in_HSE06_angstrom": {"start": {"H251": [0.2, -0.52, 0.06], "H250": [-0.21, 1.35, 0.35], "O97": [0.43, -1.23, -0.56], "Ga47": [-1.91, 0.74, 1.1], "Ga41": [2.04, -0.61, -1.44], "Ga42": [-1.28, -1.88, -1.15], "O103": [-2.29, -0.78, -0.11], "O144": [-0.77, -0.45, 2.3], "Ga56": [0.95, 0.06, 2.61], "O94": [2.69, 0.62, -0.31], "O135": [2.07, -1.03, 1.69], "Ga51": [1.64, -2.66, 0.74], "O142": [1.39, 1.82, 2.35], "O79": [-1.52, 0.6, -2.85], "O116": [-2.71, 2.04, -0.16], "O70": [1.32, -0.14, -3.04], "Ga46": [0.43, 2.86, 0.98], "O132": [-0.01, -3.09, 1.38], "O124": [-1.36, 2.47, 2.21], "O120": [2.98, -2.11, -0.51], "O66": [-0.99, -2.14, -2.95], "O108": [2.03, 3.36, -0.03], "O75": [0.67, 2.68, -2.86], "O113": [-0.65, 3.99, -0.24], "O125": [-3.59, 0.39, 1.8], "O90": [1.78, -2.85, -2.73], "Ga48": [-3.98, -1.3, 0.92], "O245": [1.03, -0.62, 4.51], "O87": [3.88, -0.8, -2.6], "O227": [-0.66, 1.37, 4.52], "Ga40": [3.57, -2.62, -2.24], "Ga30": [2.99, 0.27, -4.1], "O129": [0.66, 4.75, 1.92]}, "top, those over 0.1 Å from the start": {"H251": [0.0, 0.0, 0.0], "H250": [-0.23, 0.85, 0.24], "Ga47": [-1.96, 0.61, 1.06], "Ga41": [1.91, -0.61, -1.38], "O103": [-2.36, -0.85, -0.13], "O144": [-0.84, -0.45, 2.38], "Ga51": [1.55, -2.58, 0.7], "Ga46": [0.46, 3.08, 1.15], "O124": [-1.25, 2.48, 2.17]}, "end, those over 0.1 Å from the start": {"H251": [0.4, 1.11, -0.09], "H250": [-0.23, 1.42, -0.38], "O97": [0.47, -1.44, -0.49], "Ga47": [-2.05, 0.62, 1.15], "Ga41": [1.85, -0.65, -1.36], "Ga51": [1.53, -2.61, 0.66], "O142": [1.34, 1.81, 2.25], "O116": [-2.51, 1.99, -0.15], "Ga46": [0.47, 3.11, 1.15], "O132": [-0.02, -3.15, 1.51], "O124": [-1.27, 2.44, 2.17], "O125": [-3.7, 0.36, 1.84]}}, "other_routes_in_r²SCAN": ["Its top lies 0.01 eV over the given one's."], "run_times": ["r²SCAN relaxation in our DFT code (249 atoms): 51 s on 16 vCPUs (AMD EPYC).", "r²SCAN single point with a search for lower states in our DFT code (249 atoms): 101 s on 16 vCPUs (AMD EPYC).", "sketches of the reaction's routes from a model of springs: 4 s on 2 vCPUs (Intel Xeon).", "searches for saddles and their ends with a learned potential, and not DFT (250 atoms): 37 s on one shared H100.", "r²SCAN single point in our DFT code, 3 runs (250 atoms): 48 to 83 s each on 16 vCPUs (AMD EPYC, Intel Xeon).", "r²SCAN relaxation of a reaction's end in our DFT code, 4 runs (250 atoms): 94 to 336 s each on 16 vCPUs (AMD EPYC, AMD EPYC 9755, Intel Xeon).", "r²SCAN elastic band in our DFT code, 2 runs (250 atoms): 39 to 42 s each on one H100.", "r²SCAN single point with a search for lower states in our DFT code, 3 runs (250 atoms): 12 s each on one H100.", "HSE06 relaxation in our DFT code (249 atoms): 293 s on 16 vCPUs (AMD EPYC).", "HSE06 single point with a search for lower states in our DFT code (249 atoms): 37 s on one H200.", "HSE06 relaxation of a reaction's end in our DFT code, 2 runs (250 atoms): 16 to 17 s each on one H100.", "HSE06 elastic band in our DFT code (250 atoms): 91 s on one H100.", "HSE06 single point with a search for lower states in our DFT code, 3 runs (250 atoms): 35 to 36 s each on one H100.", "HISS single point with a search for lower states in our DFT code, 4 runs (249 to 250 atoms): 52 to 61 s each on one H100.", "r²SCAN displacements of hydrogen in our DFT code, 3 runs (250 atoms): 491 to 524 s each on 16 vCPUs (AMD EPYC 9755, Intel Xeon 6975P-C)."]}